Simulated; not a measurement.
{"material": "amorphous SiO₂/largely crystalline HfO₂ with an oxide layer of 75% Sr and 25% Ga", "family": "dipole layers between amorphous silica and largely crystalline hafnia", "design": {"dopant": "Sr", "codopant": "Ga", "share": 25}, "added_cations_1e14_per_cm2": {"Ga": 1.81, "Sr": 5.44}, "method": "Learned potentials made this structure. NEP89 quenched the two films, and PET-MAD relaxed them, and then, with every mass set to 25 u, melted the middle of the stack at 5000 K, held it at 3200 K for 4.5 ps, cooled it to 1400 K in 9 ps and then to 100 K, and relaxed it. r²SCAN at 500 eV (PAW, Γ point, dipole correction) then relaxed it for up to 12 steps, towards 0.12 eV/Å. Atoms tagged 0 stayed where the potentials put them, and those tagged 2 moved as one body. The undoped stacks' and crystalline oxides' values were calculated beforehand in the DFT code, with the same PAW files. A threshold shift is the vacuum step of a blank, which is the same stack with a layer of HfO₂, less this stack's.", "check_against_measurements": "This method missed its check: for six elements, differences between mean shifts were 0.32 V off, where 0.25 was allowed and predicting no change gives 0.44. That supports a large change's direction, and not its size. The other quantities are unchecked. No measured shift was compared for Ga. Measured with Sr alone, in other stacks: the most negative of five caps of unknown dose (Kirsch et al., Applied Physics Letters, 2008), whose shifts were 0.25 to 0.6 V in size (Sivasubramani et al., VLSI Symposium 2007).", "limits": "There is no silicon channel, gate metal or fixed charge, and the layer was put at the interface by hand. The potentials have no explicit long-range electrostatics. PET-MAD's energies favour large dipoles more than r²SCAN's do, so it probably exaggerates differences between layers. The slab's free faces can set its gap. The melt's height is fixed by an assumed volume for each oxide, which the added thickness mostly repeats.", "note": "This is one small glass. Its step scatters from glass to glass by 0.6 to 1.2 V, depending on the layer, so only the mean of many is a prediction. A state's shares are as the DFT code divides it among the atoms, and another division would give other shares.", "zero_of_the_shifts": "The blank only adds HfO₂ to HfO₂, which should shift nothing, yet its vacuum step lies 0.26 ± 0.05 V from that of the stack with no layer, for an unknown cause. So the zero of these shifts is unsure by about that much, and those from the blank were mostly more negative than the measured ones.", "threshold_shift_of_all_cells_V": {"mean": -0.777, "standard_error": 0.074, "cells": 128, "mean_from_the_stack_with_no_layer": -0.512}, "r2SCAN": {"vacuum_step_hafnia_less_silica_eV": 0.484, "slab_gap_eV": 2.74, "highest_filled_state_shares": {"O": 0.94, "Si": 0.0, "Hf": 0.03, "Ga": 0.0, "Sr": 0.03}, "lowest_empty_state_shares": {"O": 0.63, "Si": 0.24, "Hf": 0.01, "Ga": 0.02, "Sr": 0.11}, "threshold_shift_V": -2.076, "largest_force_left_eV_per_angstrom": 0.053, "dopants": {"Ga": {"effective_coordination_number": 4.41, "oxygen_bond_angstrom": 1.877, "share_of_its_oxygens_on_Si": 0.44, "share_of_its_oxygens_on_Hf": 0.56}, "Sr": {"effective_coordination_number": 4.7, "oxygen_bond_angstrom": 2.491, "share_of_its_oxygens_on_Si": 0.54, "share_of_its_oxygens_on_Hf": 0.54}}, "Si_O_Si_bridges": 43, "oxygens_on_one_Si": 10, "O_O_bonds": 0}, "structure_from_the_learned_potentials": {"cell_angstrom": [10.5, 10.5, 29.0], "elements": "O O O Si O Si O Si O O O Si Si O Si O Si O O Si O O O Si Si O O O Si Si O Si O Si O Si O Si O Si O O Si O Si O O O O Si O O O O O O O O O O Si O Si O Si O O O O O Si O O O O O Hf O Hf Hf Hf Hf O O O O Hf O O Hf O O Hf O O Hf O O Hf O O O Hf O O O O Hf O Hf Hf O O O Hf O Hf O Hf O Hf O O Hf O O O O O O O O O O Hf Hf O Hf O Hf O O Hf O O Ga O O O O Sr Sr Ga O O Sr Sr Sr Sr O O", "tags": "00010110010111000001011011011100011010101001101101001010110000110101000111112111221121212222221222112111212122122211121211122221211211212212211211111111111111111", "positions_angstrom": [[5.747, 2.725, 7.785], [1.735, 3.892, 5.816], [0.318, 4.396, 7.963], [6.198, 3.029, 9.307], [6.294, 5.914, 7.645], [2.764, 6.271, 10.956], [2.366, 5.126, 9.824], [0.259, 4.372, 6.335], [9.318, 0.576, 5.554], [6.735, 5.849, 12.67], [5.131, 6.697, 5.549], [9.525, 9.877, 10.912], [0.783, 5.086, 9.359], [0.968, 3.909, 13.279], [8.843, 1.992, 6.215], [10.344, 5.91, 5.932], [7.461, 5.685, 8.747], [9.013, 8.357, 6.194], [1.593, 8.544, 7.918], [6.898, 8.433, 9.817], [6.5, 4.325, 5.594], [6.524, 9.15, 8.357], [9.506, 10.089, 12.526], [5.953, 2.95, 6.196], [1.181, 8.048, 9.411], [5.339, 8.808, 10.34], [3.918, 0.04, 8.781], [0.063, 4.392, 10.697], [8.09, 5.874, 13.678], [4.894, 9.153, 8.756], [9.634, 3.344, 5.725], [9.035, 6.769, 6.396], [1.346, 0.962, 8.587], [0.378, 4.993, 12.231], [9.386, 5.45, 12.684], [6.416, 5.857, 6.016], [0.28, 9.02, 10.35], [2.049, 9.017, 6.436], [4.439, 5.228, 13.989], [10.226, 0.905, 8.618], [7.163, 6.817, 9.901], [4.352, 7.884, 7.888], [3.193, 3.701, 6.544], [0.373, 6.654, 9.306], [5.153, 6.292, 12.954], [0.735, 9.336, 5.578], [2.548, 7.732, 10.246], [4.228, 6.193, 11.591], [9.304, 1.963, 7.784], [1.673, 2.559, 13.881], [8.743, 6.346, 7.969], [9.842, 10.011, 7.891], [7.872, 4.526, 14.561], [4.4, 3.028, 5.631], [8.097, 9.159, 10.614], [3.531, 5.275, 7.025], [6.769, 1.786, 10.169], [1.55, 6.122, 12.093], [7.236, 1.981, 5.88], [2.794, 10.474, 6.543], [9.833, 9.723, 6.291], [7.792, 6.409, 5.441], [9.858, 0.726, 13.673], [0.807, 1.348, 13.186], [3.943, 6.858, 6.651], [9.7, 0.833, 10.168], [7.516, 4.09, 9.064], [8.312, 7.239, 14.412], [2.828, 7.73, 5.838], [3.059, 2.506, 7.666], [2.815, 0.906, 7.896], [1.628, 2.316, 15.477], [5.048, 3.649, 10.214], [0.679, 7.755, 17.772], [9.134, 2.724, 19.838], [3.835, 5.051, 17.705], [0.429, 5.53, 23.129], [3.81, 2.503, 17.913], [9.27, 3.929, 18.158], [0.378, 1.124, 19.456], [2.18, 8.194, 22.024], [7.428, 5.53, 23.129], [0.664, 0.098, 17.57], [5.552, 3.232, 15.889], [7.43, 6.783, 21.545], [5.902, 0.104, 19.414], [9.178, 8.194, 22.027], [7.459, 4.862, 17.782], [7.427, 4.059, 21.741], [5.676, 2.943, 22.031], [0.428, 9.309, 21.741], [9.177, 4.382, 23.556], [7.43, 0.278, 23.135], [7.426, 1.532, 21.553], [2.234, 2.664, 19.949], [0.428, 0.277, 23.135], [5.683, 9.631, 23.556], [2.178, 4.38, 23.558], [5.618, 3.849, 18.069], [2.1, 0.116, 19.673], [7.431, 9.311, 21.738], [6.073, 9.87, 16.266], [7.456, 6.536, 19.374], [0.488, 5.025, 17.839], [5.673, 1.575, 23.507], [7.22, 7.804, 17.851], [2.177, 6.823, 23.496], [2.191, 3.926, 18.347], [5.678, 6.825, 23.498], [3.927, 5.53, 23.127], [7.536, 2.781, 15.307], [3.925, 4.057, 21.739], [9.176, 9.629, 23.559], [9.18, 1.573, 23.507], [2.158, 9.164, 17.987], [9.192, 5.402, 19.564], [5.621, 9.065, 18.074], [2.176, 1.57, 23.509], [0.416, 6.61, 19.391], [5.676, 4.384, 23.553], [3.893, 1.219, 19.472], [5.63, 7.891, 19.92], [3.912, 10.322, 18.026], [2.176, 2.94, 22.034], [0.428, 6.782, 21.543], [3.929, 6.783, 21.543], [2.181, 9.628, 23.554], [9.3, 2.789, 16.252], [9.181, 6.823, 23.501], [9.208, 7.854, 19.866], [2.231, 7.913, 19.857], [0.428, 1.53, 21.552], [0.55, 2.546, 18.033], [2.201, 5.374, 19.717], [9.176, 2.942, 22.032], [3.942, 6.509, 19.431], [3.925, 1.531, 21.551], [5.681, 8.194, 22.024], [5.65, 2.692, 19.832], [3.93, 0.277, 23.134], [3.933, 9.31, 21.74], [5.667, 5.373, 19.49], [7.439, 1.366, 19.426], [0.428, 4.057, 21.741], [6.116, 2.47, 13.414], [4.805, 3.476, 14.207], [5.064, 7.702, 13.701], [3.276, 2.497, 13.52], [9.906, 0.15, 15.177], [2.598, 9.213, 16.032], [3.43, 7.061, 15.59], [4.641, 1.717, 11.414], [0.199, 1.495, 16.388], [9.05, 0.227, 19.151], [7.185, 2.308, 17.656], [6.948, 9.084, 14.211], [3.905, 0.764, 15.908], [7.962, 3.166, 11.746], [9.234, 9.016, 17.316], [4.01, 7.764, 17.833], [8.637, 1.806, 13.682]]}, "structure_after_r2SCAN": {"cell_angstrom": [10.5, 10.5, 29.0], "elements": "O O O Si O Si O Si O O O Si Si O Si O Si O O Si O O O Si Si O O O Si Si O Si O Si O Si O Si O Si O O Si O Si O O O O Si O O O O O O O O O O Si O Si O Si O O O O O Si O O O O O Hf O Hf Hf Hf Hf O O O O Hf O O Hf O O Hf O O Hf O O Hf O O O Hf O O O O Hf O Hf Hf O O O Hf O Hf O Hf O Hf O O Hf O O O O O O O O O O Hf Hf O Hf O Hf O O Hf O O Ga O O O O Sr Sr Ga O O Sr Sr Sr Sr O O", "tags": "00010110010111000001011011011100011010101001101101001010110000110101000111112111221121212222221222112111212122122211121211122221211211212212211211111111111111111", "positions_angstrom": [[5.747, 2.725, 7.785], [1.735, 3.892, 5.816], [0.318, 4.396, 7.963], [6.266, 2.945, 9.306], [6.294, 5.914, 7.645], [2.95, 6.174, 10.819], [2.498, 5.105, 9.64], [0.259, 4.372, 6.335], [9.318, 0.576, 5.554], [6.971, 5.657, 12.442], [5.131, 6.697, 5.549], [9.591, 9.792, 10.824], [0.89, 5.034, 9.327], [1.147, 3.721, 13.172], [8.843, 1.992, 6.215], [10.344, 5.91, 5.932], [7.461, 5.685, 8.747], [9.013, 8.357, 6.194], [1.593, 8.544, 7.918], [6.916, 8.452, 9.736], [6.5, 4.325, 5.594], [6.512, 9.139, 8.272], [9.608, 9.82, 12.428], [5.953, 2.95, 6.196], [1.256, 7.976, 9.399], [5.384, 8.896, 10.303], [3.918, 0.04, 8.781], [0.272, 4.247, 10.629], [8.277, 5.633, 13.536], [4.899, 9.164, 8.722], [9.634, 3.344, 5.725], [9.035, 6.769, 6.396], [1.346, 0.962, 8.587], [0.599, 4.842, 12.156], [9.634, 5.366, 12.575], [6.416, 5.857, 6.016], [0.354, 8.972, 10.273], [2.049, 9.017, 6.436], [4.625, 4.979, 13.616], [10.226, 0.905, 8.618], [7.135, 6.843, 9.861], [4.352, 7.884, 7.888], [3.193, 3.701, 6.544], [0.435, 6.592, 9.311], [5.38, 6.091, 12.683], [0.735, 9.336, 5.578], [2.64, 7.673, 10.2], [4.47, 6.112, 11.294], [9.304, 1.963, 7.784], [1.855, 2.318, 13.63], [8.743, 6.346, 7.969], [9.842, 10.011, 7.891], [8.05, 4.176, 14.198], [4.4, 3.028, 5.631], [8.141, 9.148, 10.49], [3.531, 5.275, 7.025], [6.943, 1.658, 9.989], [1.811, 5.936, 12.006], [7.236, 1.981, 5.88], [2.794, 10.474, 6.543], [9.833, 9.723, 6.291], [7.792, 6.409, 5.441], [10.008, 0.503, 13.499], [0.899, 1.174, 12.925], [3.943, 6.858, 6.651], [9.747, 0.793, 10.173], [7.516, 4.09, 9.064], [8.441, 6.95, 14.362], [2.828, 7.73, 5.838], [3.059, 2.506, 7.666], [2.815, 0.906, 7.896], [1.882, 2.023, 15.207], [5.125, 3.405, 10.304], [1.018, 7.432, 17.338], [9.378, 2.431, 19.434], [4.086, 4.774, 17.325], [0.712, 5.227, 22.723], [4.073, 2.206, 17.524], [9.583, 3.662, 17.794], [0.655, 0.807, 19.099], [2.463, 7.891, 21.618], [7.71, 5.228, 22.723], [0.955, -0.207, 17.231], [5.728, 3.066, 15.552], [7.712, 6.48, 21.139], [6.188, -0.206, 19.045], [9.461, 7.891, 21.621], [7.736, 4.489, 17.368], [7.709, 3.756, 21.335], [5.958, 2.64, 21.625], [0.71, 9.006, 21.335], [9.459, 4.08, 23.15], [7.712, -0.025, 22.729], [7.709, 1.229, 21.147], [2.515, 2.351, 19.551], [0.711, -0.026, 22.729], [5.966, 9.328, 23.15], [2.461, 4.078, 23.152], [5.849, 3.564, 17.692], [2.387, -0.191, 19.303], [7.714, 9.009, 21.332], [6.366, 9.668, 15.925], [7.726, 6.235, 18.98], [0.784, 4.74, 17.435], [5.956, 1.272, 23.101], [7.487, 7.488, 17.452], [2.459, 6.52, 23.09], [2.469, 3.633, 17.975], [5.961, 6.523, 23.093], [4.21, 5.227, 22.721], [7.707, 2.458, 15.132], [4.207, 3.754, 21.333], [9.459, 9.326, 23.153], [9.462, 1.27, 23.101], [2.448, 8.885, 17.617], [9.473, 5.125, 19.167], [5.901, 8.77, 17.7], [2.458, 1.268, 23.104], [0.711, 6.322, 18.988], [5.958, 4.082, 23.147], [4.173, 0.923, 19.09], [5.905, 7.59, 19.508], [4.203, 10.025, 17.651], [2.459, 2.637, 21.628], [0.71, 6.479, 21.138], [4.211, 6.48, 21.138], [2.463, 9.325, 23.148], [9.547, 2.518, 15.927], [9.463, 6.521, 23.095], [9.512, 7.572, 19.425], [2.518, 7.615, 19.445], [0.711, 1.227, 21.146], [0.811, 2.26, 17.698], [2.477, 5.071, 19.342], [9.459, 2.64, 21.627], [4.212, 6.223, 19.032], [4.208, 1.228, 21.146], [5.964, 7.891, 21.619], [5.927, 2.392, 19.431], [4.213, -0.025, 22.728], [4.215, 9.007, 21.334], [5.944, 5.084, 19.082], [7.703, 1.066, 19.033], [0.711, 3.754, 21.336], [6.234, 2.083, 13.178], [4.99, 3.234, 13.871], [5.275, 7.49, 13.439], [3.429, 2.253, 13.189], [10.136, -0.112, 14.962], [2.867, 8.97, 15.645], [3.539, 6.772, 15.259], [4.873, 1.26, 11.298], [0.449, 1.218, 16.116], [9.313, -0.057, 18.733], [7.34, 1.929, 17.202], [7.194, 8.842, 13.936], [4.181, 0.494, 15.554], [8.08, 3.011, 11.709], [9.523, 8.67, 16.948], [4.294, 7.478, 17.421], [8.735, 1.496, 13.5]]}, "run_times": ["melt and quench of 2 cells with the learned potential PET-MAD, 64 runs (161 atoms): 2,079 to 7,228 s each on 4 vCPUs (AMD EPYC, Intel Xeon).", "r²SCAN relaxation, 128 runs (161 atoms): 100 to 903 s each on 16 vCPUs (AMD EPYC, Intel Xeon).", "HSE06 single point, 4 runs (161 atoms): 386 to 603 s each on 16 vCPUs (AMD EPYC)."]}